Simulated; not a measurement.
{"material": "amorphous MgO on Si", "family": "amorphous insulators on silicon, germanium and other cubic channels", "design": {"channel": "Si", "host": "Mg", "guest": null, "share": 0.3, "nitrogen": 0}, "what": "one periodic stack of amorphous MgO and Si(001), with two interfaces", "formula": "Mg73O89Si88", "method": "A stack is periodic, with two abrupt interfaces on Si(001), and has no native oxide, interlayer, hydrogen or fixed charge. The insulator has just enough extra anions to take the electrons of the faces' cut bonds. The insulator was melted and quenched between the faces by the learned potential PET-MAD, with every mass set to 25 u, under restraints that keep the channel whole, its back bonds free of anions, the anions apart and the film unpolarised. Then r²SCAN relaxed it for up to about eight steps at one k-point, with the channel's inner planes held, and lined up the two sides by the potentials at their atoms. The insulator's edges are medians over 6 cells of the glass alone, which PET-MAD quenched and r²SCAN relaxed. They are from PBE0 with 1/ε∞ of exact exchange, in one snapshot of PET-MAD's zero-point and 300 K vibrations. The channel's edges are HSE06's at r²SCAN's lattice, with the valence edge raised as spin–orbit coupling raises r²SCAN's. The code is our DFT code, but for the channel's lattice and spin–orbit shift and the glass's ε∞, which are VASP's.", "check_against_measurements": {"summary": "This method failed its check, against internal photoemission from one group on 12 channels and photoemission from seven groups on silicon. Between channels, a change in the insulator's conduction edge over the channel's valence edge was 0.68 eV off (root mean square), where 0.5 was allowed and predicting no change gives 0.70. A change of insulator was 0.69 eV off for electrons, against 0.64, and 0.87 for holes, against 0.92. Without silica, both were about twice as far off as predicting no change. Against internal photoemission, the conduction edges of insulators other than silica lay 0.5 eV too low on silicon, on average, and 0.5 eV too high on germanium. Barriers for holes were 0.7 eV too high on average, and Al₂O₃'s and HfO₂'s on silicon 0.9 to 2.3 eV too high. Nine of the alloy channels weren't compared, SiGe among them. The channel's gap, which the barrier for electrons subtracts, is unchecked, as are the density, the permittivity and the bonds.", "properties": {}}, "caveats": ["The potential feels no long-range field, and it sets where the ions near the interface end up, and so the interface's dipole. Melting eight pairs again in r²SCAN moved their mean barriers by up to 0.7 eV, and the standard errors leave that out.", "A stack has a gap if r²SCAN gives it over 0.3 eV at its one k-point. The others are averaged in, and the mean is unsound if they are the majority.", "By our own rule, a cell is partly crystallised if its cations' strongest Bragg peak is over half a perfect crystal's. Glassy ones have 0.15 to 0.4 of it, and some lie between.", "The hybrid's gaps of these glasses can miss those of real films by about 2 eV either way. Silica's is 9.9 eV against a measured 8.9 (Afanas'ev and Stesmans, 2000)."], "against_photoemission": "In this design's mean, the insulator's conduction edge over the channel's valence edge is 0.89 eV below one group's measured value, and the barrier for holes is 0.45 eV above what follows from that group's gap of the insulator.", "this_stack": {"electron_barrier_ev": 1.365, "hole_barrier_ev": 3.179, "r2scan_gap_at_one_k_point_ev": 1.24}, "mean_of_all_stacks": {"electron_barrier_ev": 1.363, "hole_barrier_ev": 3.18, "percent_with_a_gap": 100.0}, "partly_crystallised": false, "strongest_bragg_peak_of_the_cations": 0.225, "mean_atom_of_the_channel_faces": {"bonds_to_insulator_anions": 2.0, "bonds_to_insulator_cations": 0.312, "bonds_along_the_face": 0.0, "share_with_under_four_bonds": 0.0}, "largest_force_left_ev_angstrom": 0.067, "quench_ps": 14.1, "structure_from_learned_potential": {"lattice_angstrom": [[10.88, 0.0, 0.0], [0.0, 10.88, 0.0], [0.0, 0.0, 31.964]], "sites_fractional": [["Si", 0.0206, 0.0359, 0.4239], ["Si", 0.2315, 0.2531, 0.4279], ["Si", 0.0089, 0.5314, 0.4245], ["Si", 0.2287, 0.7384, 0.4275], ["Si", 0.5164, 0.0164, 0.4292], ["Si", 0.7277, 0.2321, 0.4282], ["Si", 0.5144, 0.5262, 0.4242], ["Si", 0.7311, 0.7337, 0.4247], ["Si", 0.122, 0.386, 0.3841], ["Si", 0.3747, 0.1319, 0.3876], ["Si", 0.1266, 0.8838, 0.3848], ["Si", 0.3691, 0.6307, 0.3834], ["Si", 0.6229, 0.3765, 0.3852], ["Si", 0.8721, 0.1338, 0.3832], ["Si", 0.6217, 0.8783, 0.3844], ["Si", 0.8717, 0.632, 0.3807], ["Si", 0.0004, 0.2558, 0.3409], ["Si", 0.2545, 0.0047, 0.3421], ["Si", 0.0025, 0.7567, 0.3407], ["Si", 0.2512, 0.5016, 0.3404], ["Si", 0.499, 0.2514, 0.342], ["Si", 0.751, 0.0005, 0.3413], ["Si", 0.4986, 0.7529, 0.3409], ["Si", 0.7492, 0.4982, 0.3408], ["Si", 0.125, 0.125, 0.2978], ["Si", 0.375, 0.375, 0.2978], ["Si", 0.125, 0.625, 0.2978], ["Si", 0.375, 0.875, 0.2978], ["Si", 0.625, 0.125, 0.2978], ["Si", 0.875, 0.375, 0.2978], ["Si", 0.625, 0.625, 0.2978], ["Si", 0.875, 0.875, 0.2978], ["Si", 0.0, 0.0, 0.2553], ["Si", 0.25, 0.25, 0.2553], ["Si", 0.0, 0.5, 0.2553], ["Si", 0.25, 0.75, 0.2553], ["Si", 0.5, 0.0, 0.2553], ["Si", 0.75, 0.25, 0.2553], ["Si", 0.5, 0.5, 0.2553], ["Si", 0.75, 0.75, 0.2553], ["Si", 0.125, 0.375, 0.2127], ["Si", 0.375, 0.125, 0.2127], ["Si", 0.125, 0.875, 0.2127], ["Si", 0.375, 0.625, 0.2127], ["Si", 0.625, 0.375, 0.2127], ["Si", 0.875, 0.125, 0.2127], ["Si", 0.625, 0.875, 0.2127], ["Si", 0.875, 0.625, 0.2127], ["Si", 0.0, 0.25, 0.1702], ["Si", 0.25, 0.0, 0.1702], ["Si", 0.0, 0.75, 0.1702], ["Si", 0.25, 0.5, 0.1702], ["Si", 0.5, 0.25, 0.1702], ["Si", 0.75, 0.0, 0.1702], ["Si", 0.5, 0.75, 0.1702], ["Si", 0.75, 0.5, 0.1702], ["Si", 0.125, 0.125, 0.1276], ["Si", 0.375, 0.375, 0.1276], ["Si", 0.125, 0.625, 0.1276], ["Si", 0.375, 0.875, 0.1276], ["Si", 0.625, 0.125, 0.1276], ["Si", 0.875, 0.375, 0.1276], ["Si", 0.625, 0.625, 0.1276], ["Si", 0.875, 0.875, 0.1276], ["Si", 0.0037, 0.9969, 0.0848], ["Si", 0.2521, 0.2496, 0.0834], ["Si", 0.9976, 0.5022, 0.0854], ["Si", 0.2478, 0.7497, 0.0851], ["Si", 0.4967, 0.0042, 0.085], ["Si", 0.7496, 0.2505, 0.0858], ["Si", 0.5005, 0.4983, 0.0834], ["Si", 0.7511, 0.7469, 0.0845], ["Si", 0.1255, 0.38, 0.0436], ["Si", 0.3741, 0.1254, 0.0381], ["Si", 0.1255, 0.8731, 0.0402], ["Si", 0.3676, 0.6208, 0.0423], ["Si", 0.6289, 0.3731, 0.0407], ["Si", 0.8772, 0.1234, 0.0453], ["Si", 0.6241, 0.8753, 0.0451], ["Si", 0.8691, 0.6174, 0.0401], ["Si", 0.9856, 0.2659, 0.005], ["Si", 0.2708, 0.9741, 0.9962], ["Si", 0.0104, 0.7292, 0.0006], ["Si", 0.225, 0.5185, 0.9972], ["Si", 0.5302, 0.2267, 0.9982], ["Si", 0.7387, 0.0134, 0.0038], ["Si", 0.4783, 0.7678, 0.0058], ["Si", 0.773, 0.4672, 0.9942], ["O", 0.6227, 0.9027, 0.8108], ["O", 0.7351, 0.9943, 0.5315], ["O", 0.4707, 0.4999, 0.472], ["Mg", 0.6159, 0.3544, 0.5623], ["O", 0.4191, 0.8017, 0.7252], ["O", 0.3882, 0.8282, 0.8873], ["O", 0.028, 0.6943, 0.6126], ["Mg", 0.3776, 0.1448, 0.5639], ["Mg", 0.1119, 0.7918, 0.6549], ["Mg", 0.9789, 0.0682, 0.8573], ["O", 0.9018, 0.6709, 0.7386], ["O", 0.7307, 0.2329, 0.5865], ["O", 0.1642, 0.1767, 0.68], ["Mg", 0.4794, 0.6206, 0.5846], ["Mg", 0.1763, 0.1654, 0.9264], ["Mg", 0.6895, 0.1087, 0.9243], ["O", 0.6555, 0.6672, 0.7799], ["O", 0.5508, 0.0262, 0.8987], ["Mg", 0.3167, 0.3971, 0.605], ["Mg", 0.6021, 0.8664, 0.5422], ["O", 0.3551, 0.7906, 0.8059], ["Mg", 0.6229, 0.6223, 0.9228], ["Mg", 0.2135, 0.1492, 0.7407], ["Mg", 0.5163, 0.7895, 0.7782], ["Mg", 0.8573, 0.5362, 0.6994], ["Mg", 0.1716, 0.6404, 0.5792], ["O", 0.5081, 0.2433, 0.5288], ["Mg", 0.0121, 0.5078, 0.6317], ["Mg", 0.0646, 0.6346, 0.9238], ["O", 0.036, 0.478, 0.6955], ["O", 0.95, 0.5029, 0.4702], ["Mg", 0.2236, 0.8923, 0.899], ["O", 0.5087, 0.2714, 0.9507], ["O", 0.7704, 0.4453, 0.7438], ["Mg", 0.4942, 0.2045, 0.7881], ["O", 0.2233, 0.0358, 0.5264], ["O", 0.1071, 0.6464, 0.4389], ["Mg", 0.4138, 0.401, 0.9271], ["Mg", 0.4715, 0.9434, 0.8459], ["Mg", 0.859, 0.903, 0.4992], ["O", 0.2889, 0.4971, 0.8486], ["Mg", 0.6173, 0.1566, 0.6312], ["Mg", 0.3642, 0.8702, 0.6041], ["Mg", 0.8214, 0.5617, 0.7894], ["O", 0.7858, 0.4264, 0.8382], ["Mg", 0.0137, 0.7825, 0.8402], ["Mg", 0.2052, 0.4371, 0.7975], ["O", 0.8945, 0.1424, 0.8089], ["Mg", 0.7399, 0.0243, 0.7896], ["Mg", 0.1571, 0.3886, 0.5235], ["O", 0.0097, 0.0434, 0.5899], ["Mg", 0.9394, 0.5077, 0.8521], ["O", 0.2227, 0.0065, 0.9491], ["Mg", 0.3923, 0.4415, 0.7292], ["O", 0.6861, 0.8015, 0.6882], ["Mg", 0.5455, 0.4121, 0.661], ["O", 0.83, 0.5156, 0.6388], ["O", 0.6259, 0.1212, 0.4388], ["O", 0.0108, 0.2797, 0.5252], ["Mg", 0.2108, 0.91, 0.8016], ["O", 0.8773, 0.6687, 0.8364], ["O", 0.4845, 0.7541, 0.6282], ["Mg", 0.8163, 0.0717, 0.5823], ["Mg", 0.4594, 0.1723, 0.8825], ["O", 0.5798, 0.483, 0.6066], ["Mg", 0.7587, 0.7724, 0.7426], ["O", 0.4886, 0.9759, 0.4767], ["Mg", 0.186, 0.4027, 0.8907], ["O", 0.8417, 0.9382, 0.747], ["Mg", 0.0267, 0.6583, 0.4984], ["Mg", 0.7317, 0.5733, 0.5926], ["Mg", 0.5237, 0.7095, 0.6869], ["O", 0.2342, 0.2777, 0.5683], ["O", 0.3539, 0.3894, 0.6726], ["Mg", 0.9862, 0.2991, 0.7852], ["O", 0.8907, 0.9093, 0.8637], ["O", 0.9763, 0.0077, 0.4713], ["O", 0.6371, 0.1205, 0.9889], ["O", 0.7318, 0.4862, 0.5356], ["O", 0.1192, 0.6254, 0.9849], ["O", 0.7758, 0.7675, 0.4715], ["O", 0.2661, 0.4693, 0.9514], ["Mg", 0.0955, 0.1338, 0.4999], ["O", 0.9598, 0.7605, 0.9539], ["Mg", 0.8634, 0.3787, 0.5071], ["O", 0.0726, 0.222, 0.8782], ["O", 0.989, 0.9114, 0.6761], ["Mg", 0.3432, 0.2074, 0.6696], ["O", 0.1517, 0.9938, 0.8524], ["Mg", 0.751, 0.2716, 0.7287], ["O", 0.1563, 0.7109, 0.7053], ["Mg", 0.6085, 0.5043, 0.7572], ["O", 0.6759, 0.284, 0.6723], ["O", 0.2582, 0.3119, 0.4742], ["Mg", 0.0272, 0.8306, 0.7344], ["Mg", 0.2759, 0.7143, 0.7534], ["O", 0.1434, 0.7352, 0.8826], ["O", 0.289, 0.7743, 0.4718], ["O", 0.7612, 0.2648, 0.4759], ["O", 0.5277, 0.5397, 0.705], ["O", 0.5377, 0.7177, 0.9636], ["O", 0.7835, 0.9777, 0.957], ["O", 0.9331, 0.2274, 0.7289], ["O", 0.5668, 0.2823, 0.8522], ["O", 0.3839, 0.8759, 0.9878], ["O", 0.7291, 0.4983, 0.9473], ["Mg", 0.5321, 0.8582, 0.9216], ["O", 0.6291, 0.6235, 0.4368], ["Mg", 0.9025, 0.7815, 0.5845], ["Mg", 0.2208, 0.1657, 0.8399], ["O", 0.2449, 0.9246, 0.6476], ["Mg", 0.6459, 0.8416, 0.6299], ["Mg", 0.9458, 0.3028, 0.916], ["Mg", 0.0355, 0.2985, 0.6847], ["Mg", 0.4644, 0.4318, 0.8401], ["Mg", 0.7417, 0.7888, 0.8423], ["O", 0.1958, 0.5218, 0.623], ["Mg", 0.7423, 0.252, 0.8299], ["Mg", 0.6259, 0.124, 0.5055], ["O", 0.3773, 0.4963, 0.5537], ["Mg", 0.8132, 0.9395, 0.6831], ["O", 0.1314, 0.9928, 0.7528], ["O", 0.307, 0.2643, 0.8964], ["O", 0.0227, 0.4733, 0.7972], ["Mg", 0.6793, 0.3883, 0.8913], ["O", 0.9821, 0.8073, 0.531], ["O", 0.1557, 0.5673, 0.5243], ["Mg", 0.1181, 0.9158, 0.554], ["Mg", 0.2091, 0.5338, 0.6837], ["O", 0.5131, 0.7095, 0.53], ["Mg", 0.3057, 0.6879, 0.8564], ["Mg", 0.0622, 0.5916, 0.7495], ["O", 0.1257, 0.144, 0.4375], ["O", 0.2597, 0.789, 0.5617], ["O", 0.3808, 0.1145, 0.7222], ["O", 0.7868, 0.2351, 0.8977], ["O", 0.6837, 0.7731, 0.8993], ["Mg", 0.0628, 0.2256, 0.5827], ["O", 0.1095, 0.7601, 0.7868], ["O", 0.4747, 0.3927, 0.7795], ["Mg", 0.8376, 0.849, 0.9195], ["O", 0.0451, 0.217, 0.9622], ["Mg", 0.0951, 0.0358, 0.6492], ["O", 0.728, 0.7557, 0.5839], ["Mg", 0.3369, 0.6409, 0.514], ["Mg", 0.3514, 0.9117, 0.5133], ["Mg", 0.9642, 0.0688, 0.7551], ["O", 0.7252, 0.0061, 0.6332], ["Mg", 0.8046, 0.3355, 0.6305], ["O", 0.2509, 0.5315, 0.748], ["Mg", 0.6313, 0.6031, 0.501], ["O", 0.5278, 0.4993, 0.8935], ["O", 0.1722, 0.2588, 0.7879], ["Mg", 0.4043, 0.3702, 0.5074], ["O", 0.8814, 0.3626, 0.9854], ["O", 0.9824, 0.3172, 0.6266], ["Mg", 0.3365, 0.9461, 0.7024], ["O", 0.4607, 0.9689, 0.5641], ["O", 0.3895, 0.0992, 0.8271], ["O", 0.4467, 0.2054, 0.6201], ["O", 0.0234, 0.4711, 0.9032], ["O", 0.6679, 0.1811, 0.7748]]}, "structure_after_r2scan": {"lattice_angstrom": [[10.88, 0.0, 0.0], [0.0, 10.88, 0.0], [0.0, 0.0, 31.964]], "sites_fractional": [["Si", 0.0252, 0.0347, 0.4247], ["Si", 0.2355, 0.2524, 0.4278], ["Si", 0.0098, 0.532, 0.4233], ["Si", 0.2321, 0.7344, 0.4267], ["Si", 0.5211, 0.0237, 0.4261], ["Si", 0.7321, 0.2292, 0.4273], ["Si", 0.5254, 0.5157, 0.4227], ["Si", 0.7342, 0.7303, 0.424], ["Si", 0.123, 0.3844, 0.3846], ["Si", 0.3779, 0.1359, 0.3859], ["Si", 0.1303, 0.8827, 0.3852], ["Si", 0.3738, 0.6249, 0.3846], ["Si", 0.63, 0.3714, 0.3825], ["Si", 0.8743, 0.1282, 0.3833], ["Si", 0.6235, 0.877, 0.3844], ["Si", 0.8731, 0.6313, 0.3793], ["Si", 0.0004, 0.2538, 0.341], ["Si", 0.2552, 0.0057, 0.3417], ["Si", 0.0044, 0.7575, 0.3404], ["Si", 0.2516, 0.501, 0.3405], ["Si", 0.5007, 0.2526, 0.3401], ["Si", 0.7516, 0.9986, 0.3408], ["Si", 0.499, 0.7515, 0.3412], ["Si", 0.751, 0.4987, 0.3393], ["Si", 0.125, 0.125, 0.2978], ["Si", 0.375, 0.375, 0.2978], ["Si", 0.125, 0.625, 0.2978], ["Si", 0.375, 0.875, 0.2978], ["Si", 0.625, 0.125, 0.2978], ["Si", 0.875, 0.375, 0.2978], ["Si", 0.625, 0.625, 0.2978], ["Si", 0.875, 0.875, 0.2978], ["Si", 0.0, 0.0, 0.2553], ["Si", 0.25, 0.25, 0.2553], ["Si", 0.0, 0.5, 0.2553], ["Si", 0.25, 0.75, 0.2553], ["Si", 0.5, 0.0, 0.2553], ["Si", 0.75, 0.25, 0.2553], ["Si", 0.5, 0.5, 0.2553], ["Si", 0.75, 0.75, 0.2553], ["Si", 0.125, 0.375, 0.2127], ["Si", 0.375, 0.125, 0.2127], ["Si", 0.125, 0.875, 0.2127], ["Si", 0.375, 0.625, 0.2127], ["Si", 0.625, 0.375, 0.2127], ["Si", 0.875, 0.125, 0.2127], ["Si", 0.625, 0.875, 0.2127], ["Si", 0.875, 0.625, 0.2127], ["Si", 0.0, 0.25, 0.1702], ["Si", 0.25, 0.0, 0.1702], ["Si", 0.0, 0.75, 0.1702], ["Si", 0.25, 0.5, 0.1702], ["Si", 0.5, 0.25, 0.1702], ["Si", 0.75, 0.0, 0.1702], ["Si", 0.5, 0.75, 0.1702], ["Si", 0.75, 0.5, 0.1702], ["Si", 0.125, 0.125, 0.1276], ["Si", 0.375, 0.375, 0.1276], ["Si", 0.125, 0.625, 0.1276], ["Si", 0.375, 0.875, 0.1276], ["Si", 0.625, 0.125, 0.1276], ["Si", 0.875, 0.375, 0.1276], ["Si", 0.625, 0.625, 0.1276], ["Si", 0.875, 0.875, 0.1276], ["Si", 0.0039, 0.9963, 0.0848], ["Si", 0.2525, 0.2484, 0.0837], ["Si", 0.9982, 0.501, 0.0853], ["Si", 0.2477, 0.7486, 0.085], ["Si", 0.4975, 0.0027, 0.0849], ["Si", 0.7506, 0.2497, 0.0858], ["Si", 0.5013, 0.4976, 0.0839], ["Si", 0.752, 0.7458, 0.0846], ["Si", 0.1258, 0.3773, 0.0436], ["Si", 0.3734, 0.1239, 0.0381], ["Si", 0.1247, 0.8716, 0.0399], ["Si", 0.3674, 0.6177, 0.0427], ["Si", 0.6285, 0.3723, 0.0411], ["Si", 0.877, 0.1218, 0.0448], ["Si", 0.6242, 0.8725, 0.045], ["Si", 0.8681, 0.615, 0.0399], ["Si", 0.9856, 0.2643, 0.0047], ["Si", 0.2718, 0.9707, 0.9964], ["Si", 0.0113, 0.7248, 0.0008], ["Si", 0.226, 0.5144, 0.9974], ["Si", 0.5294, 0.2266, 0.9988], ["Si", 0.7361, 0.0127, 0.0039], ["Si", 0.4777, 0.7639, 0.0062], ["Si", 0.7719, 0.4638, 0.9941], ["O", 0.6188, 0.8873, 0.8102], ["O", 0.7345, 0.9712, 0.5331], ["O", 0.4951, 0.4667, 0.4697], ["Mg", 0.6313, 0.3305, 0.5596], ["O", 0.4145, 0.7887, 0.7241], ["O", 0.3849, 0.818, 0.8872], ["O", 0.0179, 0.6845, 0.6148], ["Mg", 0.3662, 0.1281, 0.5666], ["Mg", 0.1026, 0.7871, 0.6563], ["Mg", 0.9738, 0.0584, 0.8576], ["O", 0.8915, 0.6587, 0.7405], ["O", 0.7288, 0.2101, 0.5892], ["O", 0.1624, 0.1657, 0.6816], ["Mg", 0.4757, 0.6043, 0.5831], ["Mg", 0.1741, 0.158, 0.9259], ["Mg", 0.6833, 0.1037, 0.9242], ["O", 0.6401, 0.6489, 0.7783], ["O", 0.5464, 0.0187, 0.8979], ["Mg", 0.3125, 0.3969, 0.6076], ["Mg", 0.6146, 0.8271, 0.5424], ["O", 0.3492, 0.7792, 0.8056], ["Mg", 0.6168, 0.6159, 0.9225], ["Mg", 0.2068, 0.1309, 0.7413], ["Mg", 0.509, 0.7751, 0.7781], ["Mg", 0.849, 0.5258, 0.7006], ["Mg", 0.1645, 0.6406, 0.582], ["O", 0.503, 0.2239, 0.5344], ["Mg", 0.0035, 0.4946, 0.6324], ["Mg", 0.064, 0.6227, 0.9246], ["O", 0.0263, 0.4706, 0.6961], ["O", 0.9493, 0.5076, 0.4689], ["Mg", 0.2205, 0.8809, 0.8999], ["O", 0.5059, 0.2738, 0.9519], ["O", 0.7572, 0.4327, 0.7431], ["Mg", 0.4747, 0.1772, 0.7774], ["O", 0.2306, 0.0325, 0.5291], ["O", 0.1096, 0.6449, 0.438], ["Mg", 0.4091, 0.395, 0.9246], ["Mg", 0.467, 0.931, 0.8453], ["Mg", 0.8646, 0.9035, 0.4983], ["O", 0.2873, 0.4851, 0.8465], ["Mg", 0.6143, 0.1253, 0.6325], ["Mg", 0.3744, 0.8778, 0.6031], ["Mg", 0.801, 0.5489, 0.7907], ["O", 0.7837, 0.415, 0.8372], ["Mg", 0.0089, 0.7704, 0.8417], ["Mg", 0.2094, 0.4224, 0.7947], ["O", 0.8848, 0.1302, 0.8094], ["Mg", 0.7313, 0.0139, 0.7897], ["Mg", 0.1747, 0.3901, 0.5295], ["O", 0.0108, 0.0358, 0.5904], ["Mg", 0.9361, 0.4991, 0.8511], ["O", 0.222, 0.9999, 0.9491], ["Mg", 0.3834, 0.421, 0.7224], ["O", 0.6833, 0.7831, 0.6882], ["Mg", 0.5557, 0.4015, 0.6595], ["O", 0.8191, 0.4949, 0.6401], ["O", 0.6293, 0.1229, 0.4409], ["O", 0.026, 0.2808, 0.5269], ["Mg", 0.2041, 0.8986, 0.8029], ["O", 0.8696, 0.659, 0.8354], ["O", 0.485, 0.7441, 0.6258], ["Mg", 0.8175, 0.0544, 0.5823], ["Mg", 0.4551, 0.1619, 0.8789], ["O", 0.5735, 0.4616, 0.6024], ["Mg", 0.7489, 0.7597, 0.7443], ["O", 0.4756, 0.9768, 0.4712], ["Mg", 0.1787, 0.3903, 0.8869], ["O", 0.8326, 0.9259, 0.7475], ["Mg", 0.0236, 0.6582, 0.4974], ["Mg", 0.7298, 0.5523, 0.5919], ["Mg", 0.5179, 0.6971, 0.6856], ["O", 0.239, 0.264, 0.5758], ["O", 0.3767, 0.3518, 0.6651], ["Mg", 0.9827, 0.2862, 0.7875], ["O", 0.888, 0.8989, 0.865], ["O", 0.9853, 0.0096, 0.4729], ["O", 0.6347, 0.1192, 0.9888], ["O", 0.7413, 0.4673, 0.536], ["O", 0.1205, 0.6218, 0.9854], ["O", 0.7906, 0.7681, 0.4687], ["O", 0.2649, 0.4655, 0.9512], ["Mg", 0.1099, 0.1374, 0.5001], ["O", 0.9592, 0.7529, 0.9539], ["Mg", 0.8813, 0.3772, 0.5055], ["O", 0.0684, 0.2144, 0.8771], ["O", 0.985, 0.9069, 0.6781], ["Mg", 0.342, 0.1779, 0.6679], ["O", 0.148, 0.9834, 0.8539], ["Mg", 0.744, 0.2582, 0.7292], ["O", 0.1444, 0.7084, 0.7072], ["Mg", 0.5933, 0.4892, 0.7543], ["O", 0.6689, 0.2612, 0.6722], ["O", 0.2625, 0.3018, 0.4757], ["Mg", 0.0195, 0.8227, 0.7366], ["Mg", 0.2694, 0.7049, 0.7532], ["O", 0.1412, 0.7229, 0.8829], ["O", 0.2878, 0.7672, 0.4724], ["O", 0.7831, 0.2803, 0.4699], ["O", 0.5177, 0.5266, 0.7015], ["O", 0.5338, 0.7107, 0.9639], ["O", 0.7804, 0.9743, 0.9573], ["O", 0.9267, 0.219, 0.7298], ["O", 0.5651, 0.2769, 0.8543], ["O", 0.3853, 0.8734, 0.9876], ["O", 0.7255, 0.4937, 0.9472], ["Mg", 0.5269, 0.8526, 0.9222], ["O", 0.6341, 0.6188, 0.4373], ["Mg", 0.8996, 0.7708, 0.583], ["Mg", 0.217, 0.1534, 0.8394], ["O", 0.2378, 0.9109, 0.6467], ["Mg", 0.6498, 0.8209, 0.6297], ["Mg", 0.9421, 0.2955, 0.9157], ["Mg", 0.0337, 0.2896, 0.6868], ["Mg", 0.462, 0.417, 0.8376], ["Mg", 0.7413, 0.7851, 0.8446], ["O", 0.1941, 0.5196, 0.6261], ["Mg", 0.731, 0.2428, 0.8294], ["Mg", 0.5809, 0.0669, 0.5163], ["O", 0.3602, 0.4822, 0.551], ["Mg", 0.8098, 0.9228, 0.6839], ["O", 0.1178, 0.982, 0.7561], ["O", 0.3039, 0.2546, 0.8947], ["O", 0.0266, 0.4588, 0.7986], ["Mg", 0.6753, 0.3811, 0.8918], ["O", 0.9849, 0.8057, 0.5317], ["O", 0.1431, 0.5666, 0.5276], ["Mg", 0.1204, 0.9128, 0.555], ["Mg", 0.187, 0.5451, 0.6859], ["O", 0.5167, 0.68, 0.5284], ["Mg", 0.3038, 0.6749, 0.8567], ["Mg", 0.0504, 0.5843, 0.754], ["O", 0.1326, 0.1412, 0.4369], ["O", 0.2638, 0.7823, 0.562], ["O", 0.3778, 0.0988, 0.7248], ["O", 0.7834, 0.2281, 0.8986], ["O", 0.6801, 0.7682, 0.9006], ["Mg", 0.0637, 0.2172, 0.5841], ["O", 0.1035, 0.7471, 0.7883], ["O", 0.4596, 0.3734, 0.7756], ["Mg", 0.8341, 0.8423, 0.9214], ["O", 0.0461, 0.215, 0.9619], ["Mg", 0.091, 0.0275, 0.6499], ["O", 0.7282, 0.7327, 0.5834], ["Mg", 0.3238, 0.6411, 0.5172], ["Mg", 0.3513, 0.9054, 0.5099], ["Mg", 0.9541, 0.059, 0.7551], ["O", 0.7306, 0.9824, 0.6325], ["Mg", 0.8038, 0.3124, 0.6327], ["O", 0.2479, 0.5192, 0.7443], ["Mg", 0.6298, 0.5681, 0.4999], ["O", 0.5232, 0.4958, 0.8911], ["O", 0.1692, 0.2448, 0.7872], ["Mg", 0.4131, 0.354, 0.507], ["O", 0.8807, 0.3601, 0.9852], ["O", 0.9818, 0.3055, 0.6282], ["Mg", 0.3454, 0.9335, 0.6979], ["O", 0.4769, 0.9485, 0.5542], ["O", 0.385, 0.0855, 0.8248], ["O", 0.4362, 0.0903, 0.6256], ["O", 0.0197, 0.4626, 0.9025], ["O", 0.6558, 0.1674, 0.7741]]}, "definitions": "The barrier for holes is the channel's valence edge less the insulator's, and that for electrons is the insulator's conduction edge less the channel's. By our own rule, the glass's valence edge passes over one filled level for every 20 anions, which in oxides usually puts it 0.2 to 0.7 eV under the highest, and with nitrogen can put it further. Its conduction edge passes over up to as many empty levels that are spread over fewer than ten atoms.", "run_times": ["r²SCAN and HSE06 on the channel's crystal in our DFT code (8 atoms): 26 s on 16 vCPUs (Intel Xeon).", "melt, quench and vibrations of the glass with PET-MAD, 6 runs (132 atoms): 2,167 to 2,276 s each on 4 vCPUs (AMD EPYC).", "r²SCAN relaxation of the glass in our DFT code, 6 runs (132 atoms): 111 to 925 s each on 16 vCPUs (AMD EPYC, Intel Xeon).", "levels of the glass in our DFT code, once with HSE06 and twice with dielectric-dependent PBE0, 6 runs (132 atoms): 323 to 548 s each on 16 vCPUs (AMD EPYC).", "melt and quench of the insulator on the channel with PET-MAD, 10 runs (250 atoms): 1,084 to 1,593 s each on 16 vCPUs (AMD EPYC).", "r²SCAN relaxation of the stack in our DFT code, 10 runs (250 atoms): 84 to 141 s each on 16 vCPUs (AMD EPYC, Intel Xeon)."]}